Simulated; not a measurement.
{"formula": "LaIrSi", "space_group": "P2_13", "property": "phonon-limited electrical resistivity", "method": {"name": "Harmonic phonons and their coupling to the electrons by linear response in PBEsol, with spin–orbit coupling, and then the Boltzmann equation, whose result our own script scales to the converged plasma energy", "program": "dft", "known_error": "In our tests on 16 heavy metals it gave 0.6 to 1.3 times the measured resistivities, and typically 0.85 times."}, "notes": ["The mesh of phonons stands for a supercell 11 Å wide. The electrons' smearing of 0.4 eV, with which the phonons were calculated, can hide a weak charge-density wave. For the sums over the Fermi surface, the phonons and their coupling were interpolated onto a much denser mesh.", "The wire is a square one along an edge of the cubic cell, whose walls scatter every electron diffusely. Wires in other directions may differ: in our two tests on cubic metals, they gave up to 7% more in NiAl, and about twice as much in ReO₃.", "In our tests on 19 superconductors, which were without spin–orbit coupling, λ in PBEsol missed the value inferred from experiment by a factor of 1.4 on average.", "It's in PBEsol since we don't run r²SCAN's linear response with spin–orbit coupling."], "caution": "Some of these results are doubtful; see the notes after them.", "structure": {"cell": {"a": 6.413}, "sites": [["La", "4a", 0.1114, 0.1114, 0.1114], ["Ir", "4a", 0.8245, 0.8245, 0.8245], ["Si", "4a", 0.4068, 0.4068, 0.4068]], "relaxed_in": "r²SCAN", "starting_structure": "a measured one from the Crystallography Open Database"}, "values": {"resistivity_300K_microohm_cm": 89, "resistivity_rise_300K_percent_per_K": 0.36, "resistivity_77K_microohm_cm": 17, "resistivity_of_8nm_wire_along_best_of_three_axes_300K_microohm_cm": 120, "current_weighted_mean_free_path_300K_nm": 4.8, "drude_lifetime_300K_fs": 12, "electronic_thermal_conductivity_by_wiedemann_franz_300K_W_per_m_K": 8.2, "plasma_energy_eV": 2.2, "root_mean_square_fermi_speed_1e6_m_per_s": 0.33, "states_of_both_spins_at_fermi_level_per_eV_per_atom": 0.35, "electron_phonon_coupling_lambda": 0.38, "transport_electron_phonon_coupling": 0.37, "phonon_energy_below_which_half_of_the_transport_coupling_lies_meV": 9.1, "phonon_energy_below_which_half_of_the_resistivity_at_77K_lies_meV": 7.7}, "ground_state": {"method": "r²SCAN", "program": "dft", "energy_above_hull_meV_per_atom": 0, "magnetic_order": "none"}, "notes_on_the_results": {"notes": ["A separate calculation in r²SCAN, without spin–orbit coupling, gave 58 μΩ cm at 300 K, so either value may be well off.", "The values aren't for the structure given, but for the one to which it relaxes again in PBEsol without spin–orbit coupling, where its volume is 2.4% smaller.", "In μΩ cm, the resistivity is 1207 times the transport coupling, λ_tr, over the square of the plasma energy in eV, times 0.97 for how fully 300 K excites the phonons, and times 0.98 for the rest: the current favours the states that scatter least, and the bands change within kT of the Fermi level. The rise with temperature and the value at 77 K are by Ziman's formula, which at 77 K lay 10 to 80% above the full Boltzmann equation in our tests.", "The mean free path isn't scaled to the converged plasma energy, and its convergence with the mesh for the Fermi surface wasn't checked. With an eighth of the points on the mesh for the Fermi surface, the resistivity comes out 1% lower, and the wire's differs by 1%. The density of states on the mesh for the Fermi surface is 4% below the converged one, so λ is probably about as much too low. The figure that is given for the states at the Fermi level is the converged one, and not the mesh's. The phonons' own mesh wasn't refined. At q = (0.5, 0, 0) and q = (0.5, 0.5, 0.5) in the reciprocal axes of the cell that is given, where a distortion would double the primitive cell, the phonons are merely interpolated, so an instability there could be missed.", "The remaining notes are on the crystal's structure and ground state.", "Learned potentials relaxed some other structures of this formula and put them higher, and DFT didn't calculate them, so one may still be lower."]}, "run_times": {"this_property": ["PBEsol single point, 2 runs (12 atoms): 4 s (32 k-points) and 21 s (432 k-points) on 4 vCPUs (AMD EPYC).", "PBEsol relaxation (12 atoms, 128 k-points, 6 steps): 12 s on 4 vCPUs (AMD EPYC).", "PBEsol+SOC DFPT electron–phonon coupling with its ground state, Boltzmann resistivity and Eliashberg equations (12 atoms, 108 k-points, 4-point q-mesh, 2,048-point fine k- and q-mesh): 50 min on 60 vCPUs (AMD EPYC).", "Together these used 50 vCPU-hours."]}}